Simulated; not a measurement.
{"formula": "Y3Rh2PtIn3", "space_group": "P-62m", "property": "electric field gradients and quadrupole couplings", "method": {"name": "r²SCAN", "program": "dft", "known_error": "These runs use's own PAW data, which differ from the ground state's."}, "notes": ["The gradients are for atoms at rest. Vzz is the tensor's principal value of largest size. A coupling is the size of eQVzz/h, for the isotope's tabulated quadrupole moment Q (Stone, IAEA, INDC(NDS)-0833, 2021).", "Spin–orbit coupling is left out, which can move the gradients at and beside Pt and In. In our tests it moved some heavy elements' by next to nothing, and Bi's in Bi₂Se₃ by over half.", "We haven't compared a gradient at Pt with measurement, so the known error doesn't cover it."], "caution": "Some of these results are doubtful; see the notes after them.", "structure": {"cell": {"a": 7.513, "c": 3.932}, "sites": [["Y", "3f", 0.4067, 0, 0], ["Rh", "2d", "1/3", "2/3", 0.5], ["Pt", "1a", 0, 0, 0], ["In", "3g", 0.7397, 0, 0.5]], "relaxed_in": "r²SCAN", "starting_structure": "a calculated one from the Open Quantum Materials Database"}, "values": {"sites": {"Y": {"Vzz_1e21_V_per_m2": -2.49, "asymmetry": 0.26}, "Rh": {"Vzz_1e21_V_per_m2": 11.8, "asymmetry": 0.0}, "Pt": {"Vzz_1e21_V_per_m2": 9.28, "asymmetry": 0.0, "Vzz_axis": "along c"}, "In": {"Vzz_1e21_V_per_m2": 2.71, "asymmetry": 0.29, "isotope": "115In", "quadrupole_coupling_size_MHz": 50.5, "highest_NQR_line_MHz": 8.36}}}, "ground_state": {"method": "r²SCAN", "program": "dft", "energy_above_hull_meV_per_atom": 28, "magnetic_order": "none"}, "notes_on_the_results": {"notes": ["At Pt, a coarser mesh of k-points changes the gradient by 6%.", "By Löwdin's projections in the DFT code, Pt's d orbitals hold 9.05 electrons, and dxy + dx²−y² − (dxz + dyz)/2 − dz² is +0.03, with z along the axis of Vzz. These counts move charge from anions to cations, so they compare only between sites with like neighbours, and to about 0.03 electron. A positive imbalance makes Vzz more positive, but uneven p orbitals, which aren't counted, often outweigh it.", "The gradient at Pt is what is left of large parts that cancel.", "At Y, Rh and In, a coarser mesh of k-points may change the gradient by up to a quarter, or by 0.04 × 10²¹ V/m² where it is small."]}, "run_times": {"this_property": ["r²SCAN single point with electric field gradients (9 atoms, 2,541 k-points): 60 s on 4 vCPUs (Intel Xeon).", "r²SCAN single point with electric field gradients on a coarser k-mesh as a check (9 atoms, 1,296 k-points): 86 s on 4 vCPUs (Intel Xeon).", "r²SCAN single point (9 atoms, 637 k-points): 37 s on 4 vCPUs (AMD EPYC).", "Together these used 12 vCPU-minutes."]}}